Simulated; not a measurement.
{"material": "amorphous SiO₂/largely crystalline HfO₂ with an oxide layer of 75% Ga and 25% Sm", "family": "dipole layers between amorphous silica and largely crystalline hafnia", "design": {"dopant": "Ga", "codopant": "Sm", "share": 25}, "added_cations_1e14_per_cm2": {"Ga": 5.44, "Sm": 1.81}, "method": "Learned potentials made this structure. NEP89 quenched the two films, and PET-MAD relaxed them, and then, with every mass set to 25 u, melted the middle of the stack at 5000 K, held it at 3200 K for 4.5 ps, cooled it to 1400 K in 9 ps and then to 100 K, and relaxed it. r²SCAN in our DFT code at 500 eV (PAW, Γ point, dipole correction) then relaxed it for up to 12 steps, towards 0.12 eV/Å. Atoms tagged 0 stayed where the potentials put them, and those tagged 2 moved as one body. The undoped stacks' and crystalline oxides' values were calculated beforehand in our DFT code, with the same PAW files. A threshold shift is the vacuum step of a blank, which is the same stack with a layer of HfO₂, less this stack's. The learned potential is poor for open 4f shells, so it melted Y in place of Sm, and only the DFT relaxation tells the two apart. There Sm is trivalent, with its 4f electrons held in the core, so their levels are left out of the gap.", "check_against_measurements": "This method missed its check: for six elements, differences between mean shifts were 0.32 V off, where 0.25 was allowed and predicting no change gives 0.44. That supports a large change's direction, and not its size. The other quantities are unchecked. No measured shift was compared for Ga. No measured shift was compared for Sm.", "limits": "There is no silicon channel, gate metal or fixed charge, and the layer was put at the interface by hand. The potentials have no explicit long-range electrostatics. PET-MAD's energies favour large dipoles more than r²SCAN's do, so it probably exaggerates differences between layers. The slab's free faces can set its gap. The melt's height is fixed by an assumed volume for each oxide, which the added thickness mostly repeats.", "note": "This is one small glass. Its step scatters from glass to glass by 0.6 to 1.2 V, depending on the layer, so only the mean of many is a prediction. A state's shares are as our DFT code divides it among the atoms, and another division would give other shares.", "caution": "Some of these results are doubtful; see the notes after them.", "zero_of_the_shifts": "The blank only adds HfO₂ to HfO₂, which should shift nothing, yet its vacuum step lies 0.26 ± 0.05 V from that of the stack with no layer, for an unknown cause. So the zero of these shifts is unsure by about that much, and those from the blank were mostly more negative than the measured ones. This layer's mean shift is negative from the blank and positive from the stack with no layer, so the calculation doesn't show which way it moves a threshold.", "threshold_shift_of_all_cells_V": {"mean": -0.118, "standard_error": 0.086, "cells": 127, "mean_from_the_stack_with_no_layer": 0.145}, "r2SCAN": {"vacuum_step_hafnia_less_silica_eV": -0.207, "slab_gap_eV": 3.243, "highest_filled_state_shares": {"Si": 0.0, "O": 0.94, "Hf": 0.06, "Ga": 0.0, "Sm": 0.0}, "lowest_empty_state_shares": {"Si": 0.07, "O": 0.55, "Hf": 0.01, "Ga": 0.36, "Sm": 0.01}, "threshold_shift_V": -1.71, "largest_force_left_eV_per_angstrom": 0.133, "dopants": {"Ga": {"effective_coordination_number": 4.25, "oxygen_bond_angstrom": 1.872, "share_of_its_oxygens_on_Si": 0.41, "share_of_its_oxygens_on_Hf": 0.59}, "Sm": {"effective_coordination_number": 5.1, "oxygen_bond_angstrom": 2.336, "share_of_its_oxygens_on_Si": 0.7, "share_of_its_oxygens_on_Hf": 0.4}}, "Si_O_Si_bridges": 41, "oxygens_on_one_Si": 14, "O_O_bonds": 0}, "structure_from_the_learned_potentials": {"cell_angstrom": [10.5, 10.5, 29.0], "elements": "Si Si O O Si O Si O O O O O Si O O O Si O O O O Si O O Si O O O O O Si O O O O O O Si O O Si O O O Si O O O O O O Si O Si O O O Si O Si Si O Si Si Si Si Si O Si O Si O O O O Hf O Hf O O Hf O O Hf Hf Hf O Hf Hf O Hf O O O O O O O O Hf Hf O O O Hf Hf O Hf O O O O O Hf O O Hf Hf O O O Hf O O O O O Hf O O O Hf Hf O O O O Hf Hf Hf O O O O Ga Sm Sm Ga O O O O O O O O Ga O Ga Ga O Ga O O", "tags": "11101100101010010100111100111001100011101110011100100000011110100000011022212222111112112111122221212221221222112112221111211121112221221121212111111111111111111111", "positions_angstrom": [[9.409, 8.358, 14.599], [10.218, 5.61, 10.908], [9.755, 7.089, 10.272], [8.092, 8.083, 7.964], [0.289, 3.061, 9.305], [8.853, 7.569, 13.228], [3.524, 4.917, 7.989], [3.116, 3.634, 7.045], [2.67, 9.474, 14.339], [4.098, 6.416, 5.498], [4.332, 3.307, 11.781], [0.769, 2.7, 6.068], [1.31, 10.333, 14.134], [2.774, 8.664, 6.468], [2.64, 6.227, 7.63], [7.52, 1.259, 10.016], [5.498, 5.743, 6.13], [0.397, 4.62, 9.775], [1.29, 6.825, 5.542], [4.812, 10.078, 6.062], [5.561, 9.951, 10.297], [4.528, 4.676, 10.905], [0.598, 5.85, 12.184], [3.662, 0.831, 11.184], [6.309, 0.128, 6.256], [5.06, 5.32, 7.636], [4.789, 5.336, 14.691], [4.201, 5.973, 11.75], [3.586, 4.563, 9.568], [6.863, 2.955, 7.699], [2.055, 2.389, 7.025], [5.038, 1.82, 9.266], [1.125, 0.89, 15.426], [10.346, 6.828, 7.883], [1.585, 2.335, 8.583], [8.13, 5.674, 8.977], [1.1, 0.737, 12.773], [6.809, 0.155, 11.042], [6.177, 1.315, 12.148], [6.619, 6.899, 6.074], [0.136, 1.997, 12.344], [0.129, 2.249, 10.724], [7.179, 6.967, 11.141], [3.594, 10.123, 8.497], [2.75, 7.057, 6.237], [8.742, 4.841, 11.319], [6.154, 4.588, 10.496], [7.645, 9.506, 11.783], [6.418, 1.572, 5.497], [9.166, 7.465, 5.642], [9.055, 1.693, 12.703], [3.431, 10.082, 6.89], [10.021, 4.987, 6.131], [7.791, 7.989, 6.356], [2.642, 0.963, 6.527], [6.151, 4.342, 5.522], [6.517, 0.387, 7.841], [6.194, 4.569, 14.959], [10.491, 9.425, 14.136], [4.338, 0.405, 9.737], [4.434, 1.795, 12.289], [9.66, 3.036, 8.052], [7.478, 5.505, 10.481], [9.029, 7.041, 8.803], [10.364, 6.546, 6.272], [6.956, 3.012, 6.066], [6.589, 1.735, 8.726], [8.534, 3.008, 5.67], [9.867, 3.431, 6.477], [0.672, 3.185, 13.339], [7.465, 7.956, 12.399], [7.341, 9.453, 5.803], [5.887, 7.396, 23.497], [8.28, 9.145, 21.49], [3.08, 0.395, 23.445], [5.673, 3.893, 18.26], [5.558, 2.146, 21.686], [9.697, 0.392, 21.975], [5.887, 0.396, 23.498], [3.03, 9.147, 21.488], [6.649, 7.633, 15.624], [9.789, 2.061, 17.776], [1.746, 3.99, 19.458], [2.925, 2.209, 19.302], [0.331, 3.861, 17.932], [7.031, 9.145, 23.075], [1.697, 0.373, 19.335], [8.312, 2.094, 19.214], [4.445, 7.396, 21.971], [4.186, 7.347, 19.832], [0.299, 7.325, 17.704], [4.331, 2.264, 17.813], [5.836, 3.389, 16.065], [5.558, 5.645, 21.685], [3.029, 2.147, 21.488], [0.638, 0.392, 23.501], [3.029, 5.649, 21.488], [4.21, 5.309, 17.581], [8.328, 3.897, 23.449], [8.326, 5.543, 19.328], [1.783, 5.643, 23.076], [5.887, 3.897, 23.499], [0.308, 9.144, 21.688], [4.454, 9.031, 17.961], [7.032, 5.645, 23.076], [1.783, 2.144, 23.075], [6.428, 9.299, 19.459], [7.032, 2.145, 23.076], [0.637, 3.894, 23.503], [3.078, 3.896, 23.444], [0.239, 3.946, 15.868], [1.686, 7.469, 19.218], [8.279, 2.147, 21.491], [2.907, 9.159, 19.287], [7.146, 7.85, 17.534], [3.079, 7.396, 23.447], [9.695, 7.393, 21.976], [4.446, 3.897, 21.971], [4.18, 0.425, 19.806], [9.528, 3.862, 19.834], [6.37, 5.859, 19.088], [2.923, 5.653, 19.218], [0.307, 5.644, 21.689], [6.307, 2.131, 19.249], [1.726, 2.264, 17.638], [9.283, 7.426, 19.647], [0.307, 2.144, 21.69], [5.627, 0.399, 18.262], [4.262, 3.955, 19.832], [2.059, 9.369, 17.209], [0.639, 7.394, 23.5], [1.784, 9.142, 23.074], [9.695, 3.893, 21.976], [6.227, 7.832, 13.427], [8.328, 7.396, 23.45], [8.329, 0.394, 23.448], [4.8, 0.383, 16.248], [8.387, 9.301, 19.161], [4.447, 0.397, 21.972], [0.642, 0.476, 17.625], [5.558, 9.146, 21.685], [9.399, 0.4, 19.887], [8.279, 5.648, 21.49], [7.642, 0.433, 18.01], [1.317, 2.714, 15.077], [0.308, 5.516, 14.254], [3.961, 7.09, 13.55], [7.536, 2.546, 12.752], [10.175, 7.273, 15.568], [1.726, 5.659, 17.42], [2.993, 3.346, 15.497], [6.809, 3.841, 13.638], [7.22, 5.708, 15.481], [9.716, 5.665, 17.848], [2.307, 6.132, 14.689], [9.983, 9.22, 17.745], [5.728, 7.672, 18.769], [7.689, 3.898, 18.211], [3.617, 9.399, 16.09], [3.212, 5.174, 15.989], [4.676, 7.98, 15.548], [4.391, 2.115, 15.692], [4.172, 1.607, 13.829], [8.082, 8.962, 15.24]]}, "structure_after_r2SCAN": {"cell_angstrom": [10.5, 10.5, 29.0], "elements": "Si Si O O Si O Si O O O O O Si O O O Si O O O O Si O O Si O O O O O Si O O O O O O Si O O Si O O O Si O O O O O O Si O Si O O O Si O Si Si O Si Si Si Si Si O Si O Si O O O O Hf O Hf O O Hf O O Hf Hf Hf O Hf Hf O Hf O O O O O O O O Hf Hf O O O Hf Hf O Hf O O O O O Hf O O Hf Hf O O O Hf O O O O O Hf O O O Hf Hf O O O O Hf Hf Hf O O O O Ga Sm Sm Ga O O O O O O O O Ga O Ga Ga O Ga O O", "tags": "11101100101010010100111100111001100011101110011100100000011110100000011022212222111112112111122221212221221222112112221111211121112221221121212111111111111111111111", "positions_angstrom": [[8.799, 8.381, 14.495], [10.299, 5.711, 10.85], [9.77, 7.17, 10.238], [8.092, 8.083, 7.964], [0.27, 3.081, 9.275], [8.348, 7.4, 13.201], [3.524, 4.917, 7.989], [3.116, 3.634, 7.045], [1.973, 9.488, 14.143], [4.098, 6.416, 5.498], [4.262, 3.311, 11.731], [0.769, 2.7, 6.068], [0.623, 10.336, 13.939], [2.774, 8.664, 6.468], [2.64, 6.227, 7.63], [7.433, 1.255, 10.053], [5.498, 5.743, 6.13], [0.423, 4.643, 9.76], [1.29, 6.825, 5.542], [4.812, 10.078, 6.062], [5.455, 9.981, 10.287], [4.535, 4.652, 10.853], [0.734, 6.04, 12.082], [3.449, 0.872, 11.033], [6.309, 0.128, 6.256], [5.06, 5.32, 7.636], [4.098, 5.236, 14.315], [4.149, 5.994, 11.568], [3.596, 4.489, 9.526], [6.863, 2.955, 7.699], [2.055, 2.389, 7.025], [5.018, 1.839, 9.217], [0.279, 0.875, 15.188], [10.346, 6.828, 7.883], [1.585, 2.335, 8.583], [8.13, 5.674, 8.977], [0.589, 0.728, 12.579], [6.683, 0.175, 11.069], [5.903, 1.277, 12.136], [6.619, 6.899, 6.074], [-0.304, 2.032, 12.2], [-0.153, 2.267, 10.599], [7.014, 6.987, 10.971], [3.594, 10.123, 8.497], [2.75, 7.057, 6.237], [8.807, 5.032, 11.377], [6.203, 4.51, 10.544], [7.454, 9.48, 11.795], [6.418, 1.572, 5.497], [9.166, 7.465, 5.642], [8.606, 1.724, 12.507], [3.431, 10.082, 6.89], [10.021, 4.987, 6.131], [7.791, 7.989, 6.356], [2.642, 0.963, 6.527], [6.151, 4.342, 5.522], [6.517, 0.387, 7.841], [5.524, 4.598, 14.765], [9.843, 9.385, 13.849], [4.282, 0.451, 9.695], [4.178, 1.784, 12.183], [9.66, 3.036, 8.052], [7.476, 5.515, 10.48], [9.029, 7.041, 8.803], [10.364, 6.546, 6.272], [6.956, 3.012, 6.066], [6.589, 1.735, 8.726], [8.534, 3.008, 5.67], [9.867, 3.431, 6.477], [0.146, 3.226, 13.19], [7.059, 7.932, 12.287], [7.341, 9.453, 5.803], [4.953, 7.398, 23.188], [7.345, 9.146, 21.18], [2.145, 0.397, 23.135], [4.773, 3.881, 17.996], [4.624, 2.147, 21.376], [8.762, 0.393, 21.666], [4.952, 0.398, 23.188], [2.096, 9.148, 21.178], [5.913, 7.748, 15.332], [8.907, 2.079, 17.5], [0.856, 3.934, 19.22], [2.025, 2.205, 18.988], [-0.569, 3.903, 17.713], [6.096, 9.146, 22.765], [0.794, 0.423, 19.076], [7.421, 2.089, 18.928], [3.511, 7.397, 21.661], [3.298, 7.342, 19.526], [-0.646, 7.284, 17.587], [3.463, 2.25, 17.489], [5.084, 3.412, 15.827], [4.624, 5.646, 21.376], [2.095, 2.148, 21.178], [-0.297, 0.394, 23.191], [2.095, 5.65, 21.179], [3.286, 5.274, 17.286], [7.393, 3.898, 23.14], [7.393, 5.543, 19.028], [0.848, 5.644, 22.766], [4.952, 3.898, 23.189], [-0.627, 9.146, 21.378], [3.592, 8.953, 17.648], [6.098, 5.646, 22.766], [0.848, 2.145, 22.766], [5.526, 9.301, 19.179], [6.097, 2.146, 22.766], [-0.297, 3.895, 23.194], [2.144, 3.897, 23.134], [-0.595, 3.962, 15.625], [0.802, 7.533, 19.02], [7.345, 2.148, 21.181], [2.019, 9.178, 18.99], [6.342, 7.952, 17.266], [2.145, 7.397, 23.137], [8.76, 7.395, 21.666], [3.512, 3.898, 21.662], [3.282, 0.417, 19.488], [8.63, 3.88, 19.533], [5.453, 5.888, 18.723], [2.0, 5.656, 18.956], [-0.627, 5.645, 21.379], [5.412, 2.109, 18.959], [0.851, 2.303, 17.287], [8.415, 7.412, 19.346], [-0.628, 2.145, 21.381], [4.775, 0.378, 17.999], [3.366, 3.947, 19.529], [1.268, 9.496, 16.966], [-0.296, 7.395, 23.191], [0.849, 9.144, 22.765], [8.761, 3.894, 21.667], [5.724, 7.862, 13.163], [7.394, 7.397, 23.14], [7.394, 0.396, 23.138], [4.067, 0.318, 16.009], [7.488, 9.302, 18.862], [3.512, 0.398, 21.663], [-0.264, 0.475, 17.387], [4.623, 9.148, 21.375], [8.517, 0.402, 19.577], [7.345, 5.649, 21.181], [6.775, 0.432, 17.717], [0.573, 2.706, 15.047], [-0.468, 5.532, 13.992], [3.094, 7.047, 13.178], [7.114, 2.559, 12.816], [9.548, 7.334, 15.48], [0.706, 5.67, 17.363], [2.298, 3.275, 15.173], [6.482, 3.957, 13.6], [6.381, 5.814, 15.375], [8.714, 5.638, 17.526], [1.578, 6.116, 14.597], [9.124, 9.238, 17.493], [4.839, 7.678, 18.442], [6.772, 3.885, 17.973], [2.852, 9.342, 15.855], [2.634, 5.064, 15.592], [3.94, 7.961, 15.192], [3.695, 2.068, 15.479], [3.767, 1.571, 13.666], [7.443, 9.034, 14.996]]}, "notes_on_the_results": {"known_limit": "Where our DFT code holds a lanthanide's 4f shell in the core, it uses pslibrary's PAW files with an added f projector. That projector was set by agreement with VASP, so a repeat in VASP isn't wholly independent. "}, "run_times": ["melt and quench of 2 cells with the learned potential PET-MAD, 64 runs (164 atoms): 2,119 to 5,181 s each on 4 vCPUs (AMD EPYC, Intel Xeon).", "r²SCAN relaxation in our DFT code, 128 runs (164 atoms): 123 to 855 s each on 16 vCPUs (AMD EPYC, Intel Xeon).", "HSE06 single point in our DFT code, 4 runs (164 atoms): 440 to 937 s each on 16 vCPUs (AMD EPYC, Intel Xeon)."]}